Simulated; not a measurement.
{"material": "amorphous Al₃₄Ta₃₄Hf₃₂ oxide", "family": "amorphous high-κ oxides", "design": {"base": "Al", "second": "Ta", "second_percent": 34, "third": "Hf", "third_percent": 32, "fourth": null, "fourth_percent": 0, "nitrogen": 0}, "nominal_atomic_percent": {"Al": 11.33, "Hf": 10.67, "O": 66.67, "Ta": 11.33}, "method": "The learned potential PET-MAD-S 1.6 cooled 6 melts of about 98 atoms (starting temperature 4400 to 4500 K) at 97 to 99 K/ps, with its pressure corrected to DFT's, to 45% of their starting temperature, and then to 300 K in a few ps. r²SCAN+rVV10 then relaxed each glass's atoms and volume at 0 K. Springs kept the hot anions from pairing. So fast a quench leaves more disorder than a real glass has, and the composition may really crystallise or unmix. VASP then calculated the cells in r²SCAN+rVV10 at one k-point, without spin. A cell counts as relaxed if no force is over 0.15 eV/Å. A learned potential proposes how the ions follow a strain or a field, and directions in which it slides are pinned. That can leave one cell's modulus a fifth too high. The moduli are Voigt's averages, an upper bound. Neighbours are counted within 1.32 times the cation's usual distance to its three nearest anions, and their means are over the cations. The mean bond length averages each kind of bond's median. The formation energy is from the elements' crystals and molecules, whose runs had their own cutoff and k-meshes, with no correction. The electrons' responses are plain r²SCAN's. The spectrum is of independent electrons on a finer mesh, with the empty bands raised by HSE06's shift. Tauc's line is fitted where α is 30,000 to 200,000 per cm, and no gap is given where it ends well below the cells' lowest transitions. The index is at 633 nm, from ε∞ in a finite field, with that spectrum's dispersion.", "check_against_measurements": {"summary": "Against measurements on dense films and bulk glasses of oxides and oxynitrides, this method's mean error, and its root-mean-square error in a change, were: density 1% low and 5% (45 cases); Young's modulus 18% low and 21% (29 cases); index 1% high and 3% (34 cases); dielectric constant κ 3% low and 37% (76 cases); Tauc gap 13% low and 23% (31 cases, and 1 with no value). Over amorphous materials of all sorts, they were 1% high and 2% for 50 bond lengths, and 1% high and 13% for 53 coordination numbers. No formation energy or thermal conductivity was compared.", "properties": {"density": {"bar": "met", "least_change_taken_as_resolved": "12%"}, "Young's modulus": {"bar": "missed, with an error in a change of 21% (23% among films), against a bar of 11% and 64% for predicting no change", "least_change_taken_as_resolved": "26%"}, "refractive index": {"bar": "missed, with an error in a change of 4.1% among films, against a bar of 3.5% and 19% for predicting no change", "least_change_taken_as_resolved": "7%"}, "dielectric constant κ": {"bar": "missed, with an error in a change of 37% (45% among films), against a bar of 15% and 90% for predicting no change", "least_change_taken_as_resolved": "57%"}, "Tauc gap": {"bar": "missed, with an error in a change of 23%, against a bar of 9% and 39% for predicting no change", "least_change_taken_as_resolved": "26%"}, "mean bond length": {"bar": "missed, with an error in a change of 2.7% among films, against a bar of 2% and 22% for predicting no change", "least_change_taken_as_resolved": "4%"}, "mean coordination number": {"bar": "missed, with an error in a change of 13% (15% among films), against a bar of 10% and 69% for predicting no change", "least_change_taken_as_resolved": "17%"}}}, "density_g_per_cm3": {"mean": 7.137, "standard_error": 0.085, "cells": 6}, "youngs_modulus_gpa": {"mean": 126.095, "standard_error": 5.314, "cells": 6}, "refractive_index": {"mean": 1.983, "standard_error": 0.011, "cells": 4}, "static_dielectric_constant": {"mean": 14.564, "standard_error": 0.547, "cells": 4}, "tauc_gap_ev": {"mean": 4.936, "standard_error": 0.088, "cells": 4}, "mean_coordination": {"mean": 5.528, "standard_error": 0.042, "cells": 6}, "mean_bond_length_angstrom": {"mean": 1.977, "standard_error": 0.004, "cells": 6}, "formation_energy_ev_per_atom": {"mean": -3.302, "standard_error": 0.006, "cells": 6}, "reuss_lower_bound_on_youngs_modulus_gpa": 117.753, "neighbours": {"Al": {"O": {"number": 4.515, "median_distance_angstrom": 1.798}}, "Hf": {"O": {"number": 6.365, "median_distance_angstrom": 2.106}}, "O": {"Al": {"number": 0.764, "median_distance_angstrom": 1.798}, "Hf": {"number": 1.028, "median_distance_angstrom": 2.106}, "Ta": {"number": 0.972, "median_distance_angstrom": 1.982}}, "Ta": {"O": {"number": 5.742, "median_distance_angstrom": 1.982}}}, "spectrum": {"note": "Near and below the gap it includes the defect states that so fast a quench leaves.", "photon_energy_ev": [3.9, 4.4, 4.9, 5.4, 5.9, 6.4, 6.9, 7.4, 7.9], "epsilon_2": [0.0, 0.001, 0.036, 0.292, 1.058, 2.223, 3.28, 3.896, 4.099]}, "notes_on_the_results": {"remarks": ["HSE06's highest filled and lowest empty levels at Γ, which may be a defect's, lie 4.43, 4.87, 4.92, 4.68 eV apart in the cells. It puts the six levels on each side of the gap 1.11 eV further apart, on average, than r²SCAN does.", "Tauc's line is fitted to the cells' mean r²SCAN spectrum of independent electrons, raised by that much, where α is 30,000 to 200,000 cm⁻¹. α first reaches 10,000 cm⁻¹ at 5.15 eV and 100,000 cm⁻¹ at 5.80 eV.", "The cells' own indices are 1.970, 1.962, 1.990, 2.008, and those cells' mean density is 7.179 g/cm³."]}, "run_times": ["melt and quench on the learned potential PET-MAD-S 1.6 (with VASP's single points, to correct its pressure), 6 runs (96 to 99 atoms): 3,864 to 7,675 s each on 4 vCPUs (AMD EPYC, Intel Xeon).", "r²SCAN+rVV10 relaxation in VASP, 6 runs (96 to 99 atoms): 303 to 774 s each on 16 vCPUs (AMD EPYC, Intel Xeon).", "r²SCAN response to a field in VASP, 4 runs (96 to 99 atoms): 1,007 to 1,862 s each on 16 vCPUs (AMD EPYC, Intel Xeon).", "r²SCAN+rVV10 force constants in VASP, 4 runs (96 to 99 atoms): 575 to 739 s each on 16 vCPUs (AMD EPYC, Intel Xeon).", "r²SCAN+rVV10 elastic constants in VASP, 6 runs (96 to 99 atoms): 610 to 1,495 s each on 16 vCPUs (AMD EPYC, Intel Xeon).", "HSE06 levels in VASP, 4 runs (96 to 99 atoms): 121 to 623 s each on 16 vCPUs (AMD EPYC, Intel Xeon).", "r²SCAN optical spectrum in VASP, 4 runs (96 to 99 atoms): 718 to 1,012 s each on 16 vCPUs (AMD EPYC)."]}